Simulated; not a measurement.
{"formula": "OsTc2O8", "space_group": "P-3m1", "property": "orbital make-up of the electronic states", "method": {"name": "r²SCAN+rVV10, with Löwdin's projections of the states", "program": "our DFT code", "known_error": "In our tests on 61 crystals, our DFT code and VASP agreed within 0.05 eV on a centre and 1 point on a share nine times in ten, but another choice of orbitals often changes a share by 10 to 60% of itself, and typically moves a centre by 0.1 eV, or by 0.3 for an early metal's d and 0.7 for a metal's p."}, "notes": ["Our DFT code projects the states on free atoms' orbitals, made orthogonal by Löwdin's method, and our own script averages over energy, so counts and shares are approximate.", "A shell's centre is the mean energy of the middle 80% of its filled states, over all its element's atoms, and its marks are the means around their 10% and 90% points. Its count includes its share of the bonds, so a formally empty shell has one too.", "What a shell has below the lowest energy that is counted, as in the 2s bands of N, O and F, is left out, so its count can be short.", "Energies are from the valence-band top, and states are counted down to −12 eV. A shell may have gaps between its marks, so its centre is a mean and needn't be a level. Weight in a distant band can pull a mark far out, and the centre too.", "The shares of the highest filled and the lowest empty state are means over any states that are degenerate with them. Those within 0.3 eV can differ, since a flatter band nearby can outweigh that state.", "The rest of the states lies in shells that aren't named, such as most elements' outer s, or in no orbital, as between the atoms. Most metals' empty p shells aren't projected on, so their neighbours' counts and shares take in part of that weight.", "These states are calculated without spin–orbit coupling, which would split Os 5d."], "caution": "The crystal's structure or ground state is in some doubt; see the notes after the results.", "values": {"filled_shells": {"Os 5d": {"electrons_per_atom": 5.7, "centre_eV": -3.67, "lower_mark_eV": -8.9, "upper_mark_eV": -0.4}, "Tc 4d": {"electrons_per_atom": 4.4, "centre_eV": -6.71, "lower_mark_eV": -8.9, "upper_mark_eV": -1.9}, "O 2p": {"electrons_per_atom": 4.7, "centre_eV": -5.48, "lower_mark_eV": -8.4, "upper_mark_eV": -3.2}}, "shares_within_0.3_eV_of_the_valence_band_top_percent": {"Os 5d": 54, "O 2p": 29, "Tc 4d": 13, "the rest": 3}, "shares_within_0.3_eV_of_the_conduction_band_bottom_percent": {"Tc 4d": 49, "O 2p": 37, "Os 5d": 8, "the rest": 6}, "shares_of_the_highest_filled_state_percent": {"Os 5d": 58, "O 2p": 31, "Tc 4d": 7, "the rest": 3}, "shares_of_the_lowest_empty_state_percent": {"Tc 4d": 54, "O 2p": 40, "the rest": 6}}, "structure": {"cell": {"a": 5.671, "c": 5.562}, "sites": [["Os", "1a", 0, 0, 0], ["Tc", "2d", "1/3", "2/3", 0.299], ["O", "2d", "1/3", "2/3", 0.6053], ["O", "6i", 0.1639, 0.8361, 0.1976]], "relaxed_in": "r²SCAN+rVV10", "starting_structure": "a calculated one from the Alexandria database"}, "ground_state": {"method": "r²SCAN+rVV10", "program": "our DFT code", "energy_above_hull_meV_per_atom": 92, "magnetic_order": "none"}, "notes_on_the_results": {"notes": ["The remaining notes are on the crystal's structure and ground state.", "In r²SCAN+rVV10, a gap as narrow as this crystal's is often half the real one, or less."]}, "run_times": {"this_property": ["Our DFT code, r²SCAN+rVV10 single point with density of states (11 atoms, 6×6×6 k-mesh, 1,210-point k-mesh for the density of states): 10 s on 16 vCPUs (Intel Xeon)."]}}